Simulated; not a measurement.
{"formula": "Pd(NO3)2", "space_group": "P2_1/c", "property": "doping limits", "method": {"name": "r²SCAN+rVV10 supercells of the charged native defects, at one k-point, corrected for their size, and set against HSE06's band edges", "program": "VASP 6.6.1, with our DFT code for the band edges and the permittivity, and pydefect 0.10.1 for the correction", "known_error": "Where two crystals' limits differed by 0.75 eV or more, the one with the lower value had reached the higher measured carrier density in 26 of 26 p-type pairs, mostly against three oxides, and 36 of 47 n-type ones, and in wide gaps the limits can be too hopeful by 0.7 eV or more."}, "notes": ["A limit is the Fermi level at which the first of these native defects costs nothing, and says nothing of whether a dopant dissolves or is shallow.", "The remaining notes are on the crystal's structure and ground state.", "In our tests on compounds of Rh, Ir, Pd, Pt or Au with oxygen or a halogen, the gap in r²SCAN+rVV10 was typically 30 to 50% narrower than HSE06's, which may itself be too wide."], "caution": "Some of these results are doubtful; see the notes after them.", "values": {"host_band_gap_eV": 3.54, "p_type_limit_above_valence_band_eV": -1.11, "n_type_limit_below_conduction_band_eV": null, "growth_for_these_limits": "the one that needs the least gas", "are_only_lower_bounds": true}, "structure": {"cell": {"a": 4.61, "b": 5.93, "c": 8.138, "beta": 108.53}, "sites": [["Pd", "2a", 0, 0, 0], ["N", "4e", 0.2939, 0.1848, 0.328], ["O", "4e", 0.031, 0.1935, 0.2099], ["O", "4e", 0.3315, 0.1919, 0.9614], ["O", "4e", 0.5015, 0.0684, 0.3171]], "relaxed_in": "r²SCAN+rVV10", "starting_structure": "a calculated one from the Materials Project"}, "ground_state": {"method": "r²SCAN+rVV10", "program": "our DFT code", "energy_above_hull_meV_per_atom": 0, "magnetic_order": "none"}, "notes_on_the_results": {"notes": ["The limits are from vacancies of Pd, N and O; the vacancy of a whole NO₃ ion; interstitial Pd, N and O; the antisites O on Pd, O on N, Pd on O and N on O. Net charges are in brackets, with any spin. With its electrons paired, each is taken at its usual charges, or, if it has none, at growing charges of both signs, up to one that is too great for it, and beyond 4 only as far as its ions' full charges lead. Unpaired electrons are tried where one of those states has a level for them. A listed state needn't be the defect's stable one anywhere in the gap, and at a high charge may include carriers that the host traps beside it. No molecular ion was calculated as an interstitial. The supercell has 72 atoms, and its images lie 10.1 Å apart. There, at one mean-value k-point, away from Γ, VASP relaxed 97 defect structures with PBEsol, and then, with r²SCAN+rVV10, each defect's best at each charge that it held. A relaxation stops, often at its first step in the second functional, once it is predicted to gain under 4 meV more in the first or 8 meV in the second, and that gain is counted. One that runs out of steps may have up to 50 meV left. The size correction (after Kumagai and Oba) uses a static permittivity of 3.7 to 6.5 by axis.", "Aligned by the mean electrostatic potential, HSE06's valence-band top lies 0.97 eV below r²SCAN+rVV10's, and its conduction-band bottom 0.77 eV above r²SCAN+rVV10's, whose gap is 1.79 eV with the supercell's settings. In compounds of Pd, HSE06's gap may err either way, and the limits with it, which we haven't checked. The chemical potentials are bounded by the crystal's competing phases, calculated in our DFT code with r²SCAN+rVV10 at 0 K, and by N₂ and O₂ at 1000 K and 1 bar, with free energies from CODATA and the NIST-JANAF tables. Any lower form of its own formula is ignored.", "p-type limit: −1.11 eV, counted from the valence-band top into the gap, and so inside the band. Only with the Fermi level there would interstitial Pd (2+, spin 1) cost nothing. This is with chemical potentials, counted from the elements at 0 K, of −1.52 eV for Pd, −0.84 eV for N and 0.00 eV for O, in equilibrium with solid PdO₂ (structure by analogy). By these energies the crystal can't form from N₂ and O₂ at 1000 K and 1 bar (−1.03 eV for N and −1.10 eV for O), so the growth that needs the least of those gases is taken, whether or not it is the best. For p-type doping it is usually the worst. The limit depends on how stable solid PdO₂ really is, for which only a predicted structure was used.", "In that growth, with the Fermi level at the valence-band top, the formation energies, in the order in which the donors would pin it, are 2.22 eV for interstitial Pd (2+, spin 1), 2.30 eV for Pd on O (2+), 1.86 eV for interstitial N (+), 2.18 eV for the NO₃ vacancy (+), 2.32 eV for interstitial Pd (+, spin 1/2), 2.57 eV for Pd on O (+, spin 1/2) and 3.15 eV for N on O (+). Interstitial Pd (2+, spin 1) has 6 O at 2.24 to 2.73 Å.", "n-type limit: not settled, since a calculation gave no energy for interstitial O (2−), which might pin first. The structures that did settle put it at 1.20 eV or more, counted from the conduction-band bottom into the gap. With the Fermi level at that value, the Pd vacancy (2−) costs nothing. This is in the same growth. The limit depends on how stable solid PdO₂ really is, for which only a predicted structure was used.", "In that growth, with the Fermi level at the conduction-band bottom, the formation energies, in the order in which the acceptors would pin it, are −2.40 eV for the Pd vacancy (2−), −1.06 eV for O on Pd (2−, spin 1), −0.17 eV for O on Pd (−, spin 1/2), −0.16 eV for the Pd vacancy (−, spin 1/2), 0.28 eV for the N vacancy (−), 1.53 eV for O on N (−), 1.92 eV for N on O (−), 4.92 eV for Pd on O (2−) and 2.97 eV for Pd on O (−, spin 1/2). Where a defect costs more at a greater charge, by these energies it never takes that charge with the Fermi level in the gap. For N on O (3−) and N on O (2−) there is only a rough estimate from PBEsol, by which each would pin the Fermi level later. Around the Pd vacancy (2−), its 4 nearest O (at first 2.02 Å away) move about 0.05 Å outwards.", "The O vacancy (2+), the O vacancy (+), interstitial N (5+), interstitial N (3+), interstitial N (4+), interstitial N (2+), O on Pd (2+), O on Pd (+), O on N (+), Pd on O (4+), Pd on O (3+), N on O (3+) and N on O (2+) are left out, since each doesn't hold that charge here, and takes electrons from the valence band or from distant atoms. The N vacancy (5−), the N vacancy (3−), the N vacancy (2−), O on Pd (4−), O on Pd (3−), O on N (3−), O on N (2−), Pd on O (4−) and Pd on O (3−) are left out, since each doesn't hold that charge here, and gives electrons to the conduction band or to distant atoms. The N vacancy (4−) is left out, since it gave no energy, so a limit may in truth lie deeper in the gap. Whether a defect holds a charge was tested only in PBEsol or r²SCAN, so a state that is left out might be held with the Fermi level between r²SCAN's band edge and HSE06's. The p-type limit lies beyond r²SCAN's own band edge, so such a state could pin the Fermi level sooner. One of the runs for each of O on Pd (4−) and Pd on O (2−) gave no usable energy, so a cheaper form may have been missed. A hole or an electron in a wide orbital that is made of a band's own states is taken to move with that band's edge from r²SCAN to HSE06. The formation energies above include that change, which is 0.97 eV for the Pd vacancy (−, spin 1/2) and 1.55 eV for Pd on O (2−). Far inside a band, a charge state that wasn't calculated can form first. So may one that the defect doesn't hold at the band's edge. Such a limit can therefore be too hopeful, by up to about 1 eV.", "A self-trapped hole in the perfect crystal, which isn't counted here, costs nothing with the Fermi level 0.16 eV above the valence-band top, so by this method it pins the Fermi level there first."]}, "run_times": {"this_property": ["Our DFT code, r²SCAN single point (18 atoms, 54 k-points): 7 s on 4 vCPUs (AMD EPYC).", "Our DFT code, r²SCAN single point (18 atoms, 200 k-points): 8 s on 16 vCPUs (AMD EPYC).", "Our DFT code, r²SCAN single point with band energies (18 atoms, 54 k-points, bands at 101 k-points): 7 s on 16 vCPUs (AMD EPYC).", "Our DFT code, r²SCAN single point with band energies, 2 runs (18 atoms): 6 s (54 k-points, bands at 11 k-points) and 11 s (96 k-points, bands at 4 k-points) on 4 vCPUs (AMD EPYC).", "Our DFT code, HSE06 single point with band energies (18 atoms, 54 k-points, bands at 1 k-point): 55 s on 16 vCPUs (AMD EPYC).", "Our DFT code, r²SCAN DFPT Γ-point phonons, permittivity and Born charges with their ground state (18 atoms, 72 k-points, further k-points of its own for the field's response): 49 s on 16 vCPUs (AMD EPYC).", "pydefect, finite-size charge corrections, 112 runs: 2 to 4 s each on 4 vCPUs (AMD EPYC), summing to 4.7 min.", "Its runs, timed or not, include those on the perfect crystal, and any on an element, but not those behind its hull of competing phases."]}}